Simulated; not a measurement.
{"formula": "NaLuP2S6", "space_group": "P-1", "property": "elastic stiffness", "method": {"name": "r²SCAN, from the stresses under strains of about 1% with the atoms relaxed, at 0 K", "program": "dft", "known_error": "In our tests of r²SCAN on semiconductors and insulators without moments, the bulk modulus was typically 6% from the measured one (167 crystals), and the shear modulus 4%, mostly too high (57)."}, "notes": ["The constants are the independent ones, in Voigt's notation, with x along a and y in the plane of a and b.", "The first three moduli are a polycrystal's, as Hill's means of Reuss's and Voigt's bounds, and they give the sound speeds and the Debye temperature. The hydrostatic bulk modulus is a single crystal's, in the limit of zero pressure. The minimum conductivity is Cahill's estimate of what vibrations alone would carry in the same solid fully disordered, at high temperature, and isn't the crystal's.", "An elastically stable crystal can still have unstable vibrations.", "The remaining notes are on the crystal's structure and ground state.", "The gap in r²SCAN is typically 20 to 30% too narrow, by our tests."], "structure": {"cell": {"a": 6.841, "b": 7.044, "c": 9.27, "alpha": 86.76, "beta": 87.65, "gamma": 88.15}, "sites": [["Na", "2i", 0.0305, 0.1067, 0.2282], ["Lu", "2i", 0.4643, 0.6164, 0.2386], ["P", "2i", 0.1536, 0.5358, 0.5217], ["P", "2i", 0.4335, 0.8924, 0.9354], ["S", "2i", 0.1635, 0.526, 0.7405], ["S", "2i", 0.1996, 0.7968, 0.0564], ["S", "2i", 0.2049, 0.7918, 0.4233], ["S", "2i", 0.33, 0.3339, 0.4325], ["S", "2i", 0.355, 0.3197, 0.0582], ["S", "2i", 0.3758, 0.0248, 0.7438]], "relaxed_in": "r²SCAN", "starting_structure": "a measured one from the Crystallography Open Database"}, "values": {"bulk_modulus_GPa": 27.2, "shear_modulus_GPa": 15.0, "young_modulus_GPa": 38.1, "poisson_ratio": 0.27, "elastically_stable": true, "elastic_constants_GPa": {"C11": 52.5, "C12": 14.8, "C13": 19.6, "C22": 57.7, "C23": 19.6, "C33": 36.3, "C44": 23.8, "C55": 14.1, "C66": 14.2, "C14": -4.9, "C15": 4.1, "C16": -1.0, "C24": -4.6, "C25": -0.5, "C26": -2.1, "C34": -6.2, "C35": -5.7, "C36": 2.9, "C45": 0.8, "C46": -0.8, "C56": -3.2}, "density_g_per_cm3": 3.37, "hydrostatic_bulk_modulus_GPa": 26.1, "bulk_modulus_bounds_GPa": [26.1, 28.3], "shear_modulus_bounds_GPa": [13.5, 16.6], "universal_anisotropy_index": 1.2, "bulk_over_shear_modulus": 1.81, "young_moduli_along_x_y_z_GPa": [37.7, 45.6, 21.2], "linear_compressibilities_along_x_y_z_per_TPa": [9.52, 8.83, 19.9], "longitudinal_sound_speed_km_per_s": 3.74, "transverse_sound_speed_km_per_s": 2.11, "mean_sound_speed_km_per_s": 2.35, "debye_temperature_K": 248, "minimum_lattice_thermal_conductivity_W_per_m_K": 0.56}, "ground_state": {"method": "r²SCAN", "program": "dft", "energy_above_hull_meV_per_atom": 0, "magnetic_order": "none"}, "run_times": {"this_property": ["r²SCAN relaxation in a fixed cell for the elastic constants, 13 runs (20 atoms, 48 k-points): from 24 s (6 steps) to 35 s (7 steps) on 16 vCPUs (AMD EPYC), summing to 6.2 min."]}}